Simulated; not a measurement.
{"property": "core-level binding energies and their shifts (XPS)", "surface": "hydroxylated wurtzite ZnO(0001), with 5.6 bridging OH per nm²", "species": "O (oxygen atom), adsorbed whole. It is bonded to 1 O and 2 Zn of the surface. Within the slab 4 Zn–O bonds opened.", "structure_from": "r²SCAN+rVV10 in our DFT code relaxed it, after a search with a learned potential. It's the lowest structure found in which the adsorbate stays whole, and its reactions, which may lead lower, weren't searched for. In that functional it lies at -2.37 eV from the clean slab and the free adsorbate.", "series": ["Core levels after adsorption of single atoms on hydroxylated wurtzite ZnO(0001), with 5.6 bridging OH per nm², changing the element", "Core levels after adsorption of OHx on hydroxylated wurtzite ZnO(0001), with 5.6 bridging OH per nm², changing the number of H", "Core levels after adsorption of O on hydroxylated (0001) faces of semiconductors, changing the compound", "Core levels after adsorption of O on hydroxylated crystalline oxides, changing the oxide"], "slab": "The slab was cut from the bulk crystal, with 4 bilayers, of which the lowest 2 are held. It has one OH for every two top Zn, at places that were sought with the learned potential PET-MAD and ranked in r²SCAN+rVV10. Its back has H on half of the O, which fills its bands. Here its cell has 12 H, 55 O and 48 Zn in all, on 1.08 nm², which makes 0.92 of the added species per nm². The slab is undoped, so the field of the crystal's spontaneous polarisation isn't screened by carriers.", "definition": "A binding energy is the energy that takes one electron out of that atom's core shell, with the other electrons relaxed and the nuclei held, as in the main line of an X-ray photoelectron spectrum (XPS). It counts from the clean face's vacuum level, with the substrate's own lines held where they are on the clean face, as spectra are aligned in practice. A measured spectrum counts from the sample's Fermi level, and so lies several eV lower, so it's the distances between the lines here, the substrate's included, that compare with one. A shift is this line less the other, so that a positive one is a higher binding energy. Its initial-state part is the change in the depth of the shell's Kohn–Sham level without a hole, and its final-state part is the rest, which is negative where the hole is better screened. Satellites, multiplets and vibrations are left out.", "method": "Plane-wave PAW DFT in VASP 6.6.1, in r²SCAN, HSE06 and PBEsol, all on that one structure, with a cutoff of 450 eV, real-space projectors, Gaussian smearing of 0.05 eV, the Γ point, and the Coulomb kernel cut off across the vacuum. The PAW files are H, O and Zn. Each energy is the difference of two self-consistent total energies, with and without the hole (ΔSCF). The hole is spherical and has no spin, and the rest of the core is frozen. The runs have no spin. The electron leaves the slab. Our own classical correction turns the thin slab, with a hole in every cell, into a thick solid with one hole. It treats the hole as a charge in a layered dielectric (after Komsa and Pasquarello, Phys. Rev. Lett. 110, 095505, 2013), whose permittivity is the slab's own answer to a field in r²SCAN. With a hole the bands' fillings are held, with few or no empty bands, so VASP's warnings of too few bands and of their order are expected. The energy is minimised until a step gains under 3 meV, or for at most 16 steps (twice, if those still gain over 30), in PBEsol from the ground state's orbitals, and then in each other functional from the last one's. That aims at the state which grows out of the ground state, though where the hole pulls an empty level down, electrons can drift into it. Charges are Bader's, from critic2, and count the hole's own. They're only a rough guide to a shift, since a hole makes its atom's basin swell, and the border between two atoms of one element moves easily. So a species' gain of Bader electrons overstates what the hole draws from the slab, most of all where its atom is bonded to the surface. A bond here is a distance within about 0.4 Å of the sum of two covalent radii.", "scale": "The calculation gives only differences, so each functional is made to match one measured line of each element, which no shift depends on: O 1s at 539.9 eV in H2O gas (as given by Ozaki et al., 2016); Zn 2p3/2 at 1021.8 eV from the Fermi level in zinc (as given by the X-Ray Data Booklet), with HSE06 made to match r²SCAN on ZnMe2 gas instead. ", "known_errors": "Our lab check was on OH, water and small molecules on oxides, half of them on TiO₂. r²SCAN missed 14 measured shifts between two lines of one element in one sample by 0.30 eV on average, or 11% of their mean size (HSE06 by 0.31 eV and PBEsol by 0.29 eV), and by 1.1 at most, and had the right sign in 14 of the 14 of 0.2 eV or more. It missed 4 distances between lines of unlike elements by 0.34 eV on average, or 0.16% (HSE06 by 0.26 eV and PBEsol by 0.53 eV), and by 0.5 at most. That met our own marks. The scale of Zn is set in a metallic crystal, and carries over to other materials less well. On such scales r²SCAN's binding energies of gases were off from measurements by -0.1 to +0.1 eV for Sn, -1.2 to -0.3 eV for Ti, -1.1 to -0.3 eV for Cr, +0.3 to +0.4 eV for Fe and +0.2 to +0.9 eV for Co (at most 0.3%), and no other element was tested. A distance between such a line and another element's has that error too, and shifts between like compounds should be surer. On the molecules by which we chose the PAW files, r²SCAN's shifts differed on average from those of all-electron PySCF, whose whole core relaxes, by 0.03 eV for O (2%; 8 molecules; 0.05 eV in the final-state part alone) and 0.14 eV for Zn (6%; 3 molecules; 0.29 eV in the final-state part alone). In tests on a few insulators and semiconductors, a line moved by 0.03 eV on average and 0.16 at most with the holes twice as far apart, at the same coverage (21 holes, in PBEsol); by 0.03 eV on average and 0.10 at most with a thicker slab (9 holes, in PBEsol); by 0.01 eV on average and 0.08 at most with a finer k-mesh (15 holes, in PBEsol); by 0.03 eV on average and 0.13 at most with a cutoff of 600 eV and exact projectors (9 holes, in r²SCAN). Between our thin slabs of one compound, the distance of the substrate's own lines from each other varies by up to about 0.4 eV (0.7 in SrTiO₃). No shift of a surface species from a free molecule was checked against measurements, and such a one also has the error of the face's vacuum level. The lines are for this coverage, and include the field of the species in the other cells. In three PBEsol tests outside metals, a quarter of the coverage moved a line by 0.14 to 0.37 eV, or 14 to 27% of the species' change to the vacuum level. A line also depends on its structure: bonds 0.02 Å shorter moved one molecule's Hf 4f by 0.22 eV.", "not_calculated": "The lines of 1 further sort of atom in or beside the species.", "substrate": {"about": "Its own lines are of a hole on one atom near the clean slab's middle, which is only 5 Å under its outermost atoms, moved by their initial-state shifts to the mean of that element's atoms there.", "doubt": "This polar slab has a field of its own, which tilted the inner levels by about 0.14 eV a bilayer in a PBEsol test of one ending. That lowers the top's lines against the substrate's own by roughly 0.2 eV, which isn't taken out, and can be most of a shift.", "binding_energy_eV": {"Zn 2p3/2": {"r²SCAN": 1024.07, "HSE06": 1024.06, "PBEsol": 1024.09}, "O 1s": {"r²SCAN": 533.28, "HSE06": 533.11, "PBEsol": 533.52}}, "standard_deviation_of_those_atoms'_levels_in_r²SCAN_eV": {"Zn": 0.13, "O": 0.07}, "electronic_permittivity_in_the_slab's_middle_in_r²SCAN": 4.6, "change_of_the_vacuum_level_from_the_clean_face's_in_r²SCAN_eV": 0.82}, "lines": [{"line": "O 1s", "atom": "O1", "which_is": "O, bonded to O and 2 Zn of the surface", "atoms_like_it_with_itself": 1, "bond_lengths_ang": {"surface O": [1.48], "surface Zn": [2.04, 2.14]}, "height_over_the_clean_face's_outermost_heavy_atom_ang": 0.2, "doubt": "Its energy was slow to settle, probably as electrons drifted into a level that the hole pulls down. So every functional's value may include some or all of that transfer, and a measured line may be split, or lie higher. ", "binding_energy_eV": {"r²SCAN": 534.74, "HSE06": 534.83, "PBEsol": 534.87}, "shifts": [{"from": "the substrate's own line", "eV": {"r²SCAN": 1.47, "HSE06": 1.71, "PBEsol": 1.34}, "initial-state_part_in_r²SCAN_eV": 0.86, "final-state_part_in_r²SCAN_eV": 0.61}, {"from": "free H2O's O bonded to 2 H", "eV": {"r²SCAN": -5.15, "HSE06": -5.07, "PBEsol": -5.03}, "initial-state_part_in_r²SCAN_eV": -1.21, "final-state_part_in_r²SCAN_eV": -3.94}], "in_r²SCAN": {"bader_charge_without_and_with_the_hole_e": [-0.65, -0.36], "species'_gain_of_bader_electrons_with_the_hole": 0.71, "correction_for_the_hole's_images_already_included_eV": 2.91}}, {"line": "Zn 2p3/2", "atom": "Zn2", "which_is": "surface Zn bonded to 3 O, and to O of the species", "atoms_like_it_with_itself": 1, "bond_lengths_ang": {"O": [1.96, 2.0, 2.03], "species O": [2.04]}, "height_over_the_clean_face's_outermost_heavy_atom_ang": -1.3, "binding_energy_eV": {"r²SCAN": 1024.48, "HSE06": 1024.56, "PBEsol": 1024.41}, "shifts": [{"from": "the substrate's own line", "eV": {"r²SCAN": 0.41, "HSE06": 0.5, "PBEsol": 0.33}, "initial-state_part_in_r²SCAN_eV": 0.21, "final-state_part_in_r²SCAN_eV": 0.2}], "in_r²SCAN": {"bader_charge_without_and_with_the_hole_e": [1.29, 1.85], "correction_for_the_hole's_images_already_included_eV": 2.76}}, {"line": "O 1s", "atom": "O3", "which_is": "surface O bonded to H and Zn, and to O of the species", "atoms_like_it_with_itself": 1, "bond_lengths_ang": {"H": [1.04], "Zn": [2.06], "species O": [1.48]}, "hydrogen_bonds": ["donated to O, 1.50 Å from the H"], "height_over_the_clean_face's_outermost_heavy_atom_ang": 0.5, "doubt": "Its energy was slow to settle, probably as electrons drifted into a level that the hole pulls down. So every functional's value may include some or all of that transfer, and a measured line may be split, or lie higher. ", "binding_energy_eV": {"r²SCAN": 535.71, "HSE06": 535.76, "PBEsol": 535.81}, "shifts": [{"from": "the substrate's own line", "eV": {"r²SCAN": 2.44, "HSE06": 2.65, "PBEsol": 2.28}, "initial-state_part_in_r²SCAN_eV": 1.66, "final-state_part_in_r²SCAN_eV": 0.78}], "in_r²SCAN": {"bader_charge_without_and_with_the_hole_e": [-0.76, -0.48], "correction_for_the_hole's_images_already_included_eV": 2.93}}, {"line": "Zn 2p3/2", "atom": "Zn4", "which_is": "surface Zn bonded to 4 O, and to O of the species", "atoms_like_it_with_itself": 1, "bond_lengths_ang": {"O": [1.99, 2.07, 2.08, 2.18], "species O": [2.14]}, "height_over_the_clean_face's_outermost_heavy_atom_ang": -1.1, "binding_energy_eV": {"r²SCAN": 1024.34, "HSE06": 1024.41, "PBEsol": 1024.27}, "shifts": [{"from": "the substrate's own line", "eV": {"r²SCAN": 0.27, "HSE06": 0.35, "PBEsol": 0.18}, "initial-state_part_in_r²SCAN_eV": -0.1, "final-state_part_in_r²SCAN_eV": 0.37}], "in_r²SCAN": {"bader_charge_without_and_with_the_hole_e": [1.33, 1.9], "correction_for_the_hole's_images_already_included_eV": 2.78}}, {"line": "Zn 2p3/2", "atom": "Zn5", "which_is": "surface Zn bonded to 4 O", "atoms_like_it_with_itself": 1, "bond_lengths_ang": {"O": [1.95, 1.99, 2.01, 2.11]}, "height_over_the_clean_face's_outermost_heavy_atom_ang": -1.3, "binding_energy_eV": {"r²SCAN": 1024.79, "HSE06": 1024.88, "PBEsol": 1024.71}, "shifts": [{"from": "the substrate's own line", "eV": {"r²SCAN": 0.72, "HSE06": 0.82, "PBEsol": 0.62}, "initial-state_part_in_r²SCAN_eV": 0.5, "final-state_part_in_r²SCAN_eV": 0.22}], "in_r²SCAN": {"bader_charge_without_and_with_the_hole_e": [1.29, 1.85], "correction_for_the_hole's_images_already_included_eV": 2.74}}], "agreement_of_the_functionals": {"shifts_whose_sign_they_agree_on": 6, "shifts_whose_sign_they_disagree_on": 0, "their_mean_span": "0.23 eV, or 13% of the shifts' mean size"}, "clean_face's_top_atoms'_binding_energies_in_r²SCAN_eV": ["O bonded to H and 3 Zn, 0.0 Å deep: 534.63", "Zn bonded to 5 O, 1.1 Å deep: 1024.53", "Zn bonded to 4 O, 1.4 Å deep: 1024.38", "O bonded to 4 Zn, 1.7 Å deep: 533.29", "O bonded to 4 Zn, 2.1 Å deep: 533.06"], "structure": {"about": "In Å, with z along the outward normal. The atoms with lines are numbered, and the rest of the species and the slab's nearest atoms follow.", "cell_ang": [[11.174, 0.0, 0.0], [-5.587, 9.677, 0.0], [0.0, 0.0, 22.0]], "atoms": ["O1 0.00 0.00 0.00", "Zn2 0.51 -1.38 -1.42", "O3 -1.44 -0.09 0.34", "Zn4 0.43 1.69 -1.24", "Zn5 0.46 -4.86 -1.44", "H -1.54 -1.11 0.51", "O -1.33 -4.63 -2.18", "O -1.29 -1.53 -2.20", "O 1.57 -6.43 -1.94", "O -1.31 1.62 -2.20", "O 1.62 0.18 -2.01", "O 1.44 -3.14 -1.79", "Zn -2.24 0.06 -1.55", "O 1.53 3.35 -1.88", "O -0.51 -6.24 -0.18", "O -0.58 3.29 -0.16", "O -1.72 -2.60 0.38", "H -0.59 -6.12 0.77", "H -0.71 3.18 0.79", "Zn 3.44 3.39 -1.53", "Zn -2.11 3.26 -1.53", "Zn 1.52 -6.38 -3.95", "Zn 1.52 0.12 -3.97", "Zn 0.42 -7.99 -1.30", "H -2.09 -3.06 1.13", "O 0.60 -4.75 -4.60", "Zn 1.49 -3.13 -3.88", "O 0.61 -1.52 -4.62", "Zn -1.33 -4.71 -4.13"]}, "run_times": ["the ground state of a slab in VASP, in PBEsol and then r²SCAN and then HSE06, with its answer to a field (115 atoms): 1,262 s on 16 vCPUs (Intel Xeon).", "a core hole of a slab in VASP, in PBEsol and then r²SCAN and then HSE06, 5 runs (115 atoms): 1,247 to 2,304 s each on 16 vCPUs (AMD EPYC, Intel Xeon)."]}